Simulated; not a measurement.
{"formula": "LiBF4", "space_group": "P3_121", "property": "refractive index and optical absorption", "method": {"name": "r²SCAN by independent particles, moved to HSE06's gap, without excitons, local fields, phonons or spin–orbit coupling", "program": "dft", "known_error": "In our tests on 54 crystals with direct gaps over 1.2 eV, it missed the refractive index measured below the gap by 3% on average, while Abbe numbers were about a quarter too high, and absorption near the edge was often only half the measured."}, "notes": ["The onsets rest on HSE06's gap, which is too narrow in such halides, and leave out excitons, which lower a real edge and so take back part of that error. In our tests on five, that gap lay from 1.5 eV under the measured edge of absorption to 0.3 above it.", "The remaining notes are on the crystal's structure and ground state.", "The gap of a halide in r²SCAN is typically 25 to 35% too narrow, by our tests."], "structure": {"cell": {"a": 4.815, "c": 10.917}, "sites": [["Li", "3a", 0.4557, 0, "1/3"], ["B", "3b", 0.45, 0, "5/6"], ["F", "6c", 0.0889, 0.6628, 0.2657], ["F", "6c", 0.1529, 0.7418, 0.7983]], "relaxed_in": "r²SCAN", "starting_structure": "a measured one from the Crystallography Open Database"}, "values": {"refractive_index_at_long_wavelengths": 1.29, "electronic_permittivity": 1.67, "refractive_index_at_589_nm": 1.3, "birefringence_at_long_wavelengths": 0.001, "birefringence_at_589_nm": 0.001, "abbe_number": 160, "onset_of_direct_absorption_at_1_per_μm_eV": 11.45, "onset_above_band_gap_eV": 0.59, "onset_of_direct_absorption_at_10_per_μm_eV": 11.85, "direct_absorption_at_589_nm_per_μm": 0, "efficiency_of_an_ideal_solar_cell_0.5_μm_thick_by_direct_absorption_percent": 0.0}, "ground_state": {"method": "r²SCAN", "program": "dft", "energy_above_hull_meV_per_atom": 5, "magnetic_order": "none"}, "notes_on_the_results": {"notes": ["Every transition is moved up by 1.44 eV, which makes the least direct gap 10.88 eV, as in HSE06. The band gap in HSE06 is 10.85 eV, and without phonons nothing is absorbed between the two.", "The transition across r²SCAN's least direct gap, at Γ, is forbidden or nearly so: its Kane energy 2|p|²/m is under 0.01 eV. The first transition at that point whose mean Kane energy is 1 eV or more lies 0.72 eV higher.", "Direct absorption that is under 1 per μm, but can still matter in a thick piece, begins at the least direct gap of 10.88 eV.", "Some polarisation reaches 1 per μm at 11.31 eV, and at 11.55 eV all of them do, a spread of 0.24 eV. By axis, it is first reached at 11.55 eV across c and 11.31 eV along c.", "Up to 18 eV, the mean ε₂, smoothed, has a peak of 0.75 at 14.4 eV.", "The remaining notes are on the crystal's structure and ground state.", "The crystal lies 5 meV per atom above another structure of this formula, one from our own calculations in space group Cmcm."]}, "run_times": {"this_property": ["HSE06 single point with band energies (18 atoms, 36 k-points, bands at 3 k-points): 29 s on 16 vCPUs (AMD EPYC).", "r²SCAN single point with independent-particle optics, 2 runs (18 atoms, 72 k-points): 11 s (1 k-point for the optics, 44 empty bands) and 5.3 min (63 empty bands) on 4 vCPUs (AMD EPYC).", "Together these used 30 vCPU-minutes."]}}